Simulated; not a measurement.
{"formula": "Sr4CaFe2O6S2", "space_group": "P-4m2", "property": "magnetic ordering temperature, exchange couplings and magnons", "method": {"name": "r²SCAN fit to collinear orders' energies, with a classical Monte Carlo", "program": "The DFT code and UppASD 6.0.2", "known_error": "On insulators in our tests, it came within a quarter of the measured ordering temperature for 8 of 17, and was mostly too high."}, "notes": ["The couplings are from the energies of collinear orders, with the relaxed crystal held. 12 runs were made, in cells of up to 30 atoms. The k-meshes have 16 to 32 points.", "The Curie–Weiss temperature is much rougher than an ordering temperature, and can have the wrong sign where couplings compete.", "A coupling's neighbours are the number of such pairs that an atom of its first site has, on average.", "With the same couplings, quantum spins S would have mean-field and Curie–Weiss temperatures (S + 1)/S times as large as these classical ones.", "For Cr, Mn, Fe and Ni, r²SCAN's couplings are about 1.2 to 2.2 times too strong (judging by Alaei et al., arXiv:2504.15764). Classical spins order too low, which partly hides that in the temperature.", "The remaining notes are on the crystal's structure and ground state.", "r²SCAN can choose the wrong magnetic order, or give one to a crystal that really has none."], "caution": "Some of these results are doubtful; see the notes after them.", "structure": {"cell": {"a": 3.898, "c": 16.733}, "sites": [["Sr", "2g", 0, 0.5, 0.2047], ["Sr", "2g", 0, 0.5, 0.4173], ["Ca", "1a", 0, 0, 0], ["Fe", "2g", 0, 0.5, 0.6775], ["O", "2e", 0, 0, 0.3021], ["O", "2f", 0.5, 0.5, 0.3023], ["O", "2g", 0, 0.5, 0.5643], ["S", "2g", 0, 0.5, 0.8877]], "relaxed_in": "r²SCAN", "starting_structure": "a calculated one from the Alexandria database"}, "values": {"neel_temperature_K": 409, "mean_field_temperature_K": 966, "curie_weiss_temperature_K": -1040, "model_keeps_the_order": true, "magnon_bandwidth_meV": 102, "fastest_magnon_speed_km_per_s": 42, "mean_spins_with_what_they_induce_μB": {"Fe": 4.9}, "chief_couplings": [{"pair": "Fe–Fe", "distance_Å": 3.9, "neighbours": 2, "spins": "opposed", "J_meV": -64.8}, {"pair": "Fe–Fe", "distance_Å": 3.9, "neighbours": 2, "spins": "opposed", "J_meV": -64.5}, {"pair": "Fe–Fe", "distance_Å": 5.51, "neighbours": 4, "spins": "parallel", "J_meV": -2.2}, {"pair": "Fe–Fe", "distance_Å": 6.55, "neighbours": 4, "spins": "half opposed", "J_meV": -0.44}]}, "ground_state": {"method": "r²SCAN", "program": "dft", "energy_above_hull_meV_per_atom": 61, "magnetic_order": "antiferromagnetic"}, "notes_on_the_results": {"notes": ["They are fitted to E = −Σ J e·e over pairs of unit vectors, so a positive J favours parallel spins. There are 5 couplings, out to 11.1 Å, which take in those of longer bonds. Of the couplings, 1 is too small to tell from none, and taken as none. The fit has no separate term for 2 bonds within that reach, the shortest at 7.80 Å, so their couplings are either missing or taken in by others. The fit misses the energies by 0.02 meV per spin, where those energies span 260 meV per spin.", "All of one atom's couplings add up to: Fe +250 meV. In such a sum each counts as positive where it favours this order. In the model, parallel spins lie 260 meV per spin above this order, with the structure held.", "In the model this order is stable against every small turn, so no spiral, canting or other order lies lower.", "In one direction its order has next to no stiffness, since its layers or chains are hardly coupled or since couplings cancel, and a lone layer or chain of such spins never quite orders. So the Monte Carlo's figure is only an estimate: the temperature at which the order spreads across the finite sample that was simulated, or across one of its layers. Whether and where the real crystal orders would depend on its anisotropy and on quantum fluctuations, which are left out.", "The magnons are from linear spin-wave theory without anisotropy. The long waves' speed in the slowest direction couldn't be settled.", "The remaining notes are on the crystal's structure and ground state.", "Without a U, the gap in r²SCAN of a compound with moments on an open d shell can be several times too narrow."]}, "run_times": {"this_property": ["r²SCAN single point, 11 runs (spin-polarised): from 16 s (15 atoms, 32 k-points) to 43 s (30 atoms, 16 k-points) on 4 vCPUs (AMD EPYC), summing to 5.6 min.", "r²SCAN single point (30 atoms, 16 k-points, spin-polarised): 11 s on 16 vCPUs (AMD EPYC).", "UppASD, classical Heisenberg Monte Carlo temperature scan with the model's ground state and spin waves (4 spins and 24 couplings per cell, supercells of some thousands of spins): 95 s on 16 vCPUs (AMD EPYC).", "Together these used 51 vCPU-minutes."]}}